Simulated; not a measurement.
{"formula": "HfCoIn", "space_group": "Cmcm", "property": "magnetic moments under pressure", "method": {"name": "r²SCAN, from cells of slightly less and more volume with the shape and atoms relaxed, at 0 K", "program": "dft", "known_error": "In our tests of r²SCAN on three strongly magnetic metals, the net moment's fall with pressure was within 12% of the measured one in two of them, but three times too small in YFe₂, and in 29 crystals whose d ln m/d ln V was 1 or more, another meta-GGA found no magnetic order in half, and typically differed by a factor of two in the rest."}, "notes": ["The values leave out spin–orbit coupling.", "The remaining notes are on the crystal's structure and ground state.", "r²SCAN puts the magnetic metals Cr, Fe and Co too low in energy beside many of their compounds, so one that has been made can seem unstable, most of all where that element is among its competing phases.", "r²SCAN can give a metal moments that are too large, or that the real one lacks, and can choose the wrong order."], "caution": "The crystal's structure or ground state is in some doubt; see the notes after the results.", "values": {"log_moment_slope_with_log_volume": 2.01, "hydrostatic_bulk_modulus_GPa": 99.2}, "structure": {"cell": {"a": 3.218, "b": 16.511, "c": 4.127}, "sites": [["Hf", "4c", 0, 0.0787, 0.25], ["Co", "4c", 0, 0.4512, 0.25], ["In", "4c", 0, 0.2971, 0.25]], "relaxed_in": "r²SCAN", "starting_structure": "a calculated one from the Alexandria database"}, "ground_state": {"method": "r²SCAN", "program": "dft", "energy_above_hull_meV_per_atom": 69, "magnetic_order": "antiferromagnetic"}, "notes_on_the_results": {"notes": ["With 2% less and more volume (steps of 0.02 in ln V), and the shape and atoms relaxed, in the same magnetic order, the pressure changes by +2.09 and −1.88 GPa, which is a bulk modulus of 99.2 GPa. Each 1% of volume changes a by 0.30%, b by 0.45% and c by 0.25%.", "The integral of the spin density's size, which is 0.40 μB per atom, changes by −4.05% when squeezed and by +3.99% when stretched, so d ln m/d ln V is 2.01.", "The remaining notes are on the crystal's structure and ground state.", "Learned potentials relaxed some other structures of this formula and put them higher, and DFT didn't calculate them, so one may still be lower."]}, "run_times": {"this_property": ["r²SCAN relaxation in a fixed cell, 6 runs (6 atoms, 810 k-points, spin-polarised): from 27 s (2 steps) to 54 s (4 steps) on 16 vCPUs (AMD EPYC), summing to 3.8 min."]}}